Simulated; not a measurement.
{"formula": "Tb5Ru19P12", "space_group": "P-62m", "property": "orbital make-up of the electronic states", "method": {"name": "r²SCAN, with Löwdin's projections of the states", "program": "our DFT code", "known_error": "In our tests on 61 crystals, our DFT code and VASP agreed within 0.05 eV on a centre and 1 point on a share nine times in ten, but another choice of orbitals often changes a share by 10 to 60% of itself, and typically moves a centre by 0.1 eV, or by 0.3 for an early metal's d and 0.7 for a metal's p."}, "notes": ["Our DFT code projects the states on free atoms' orbitals, made orthogonal by Löwdin's method, and our own script averages over energy, so counts and shares are approximate.", "A shell's centre is the mean energy of the middle 80% of its filled states, over all its element's atoms, and its marks are the means around their 10% and 90% points. Its count includes its share of the bonds, so a formally empty shell has one too.", "Energies are from the Fermi level, and states are counted down to −12 eV, or −17 for Tb 5d and P 3p. A shell may have gaps between its marks, so its centre is a mean and needn't be a level. Weight in a distant band can pull a mark far out, and the centre too.", "Densities of states are of both spins, and are converged to about 5%, except beside narrow peaks and in dips. Those at the Fermi level are averaged over about 0.1 eV, so beside a steep edge they take in its tail.", "The rest of the states lies in shells that aren't named, such as most elements' outer s, or in no orbital, as between the atoms. Most metals' empty p shells aren't projected on, so their neighbours' counts and shares take in part of that weight.", "The d shell of Tb is wide enough to take in part of the neighbours' states, so its weight in the filled states and at the Fermi level can be too high.", "The remaining notes are on the crystal's structure and ground state.", "Tb is calculated as trivalent, with its 4f electrons held in the core, so their moment and levels are left out. Its PAW file is pslibrary's, regenerated with an added f projector that was set by agreement with VASP."], "values": {"filled_shells": {"Tb 5d": {"electrons_per_atom": 2.2, "centre_eV": -2.86, "lower_mark_eV": null, "upper_mark_eV": -0.5}, "Ru 4d": {"electrons_per_atom": 7.4, "centre_eV": -2.64, "lower_mark_eV": -5.8, "upper_mark_eV": -0.6}, "P 3p": {"electrons_per_atom": 3.3, "centre_eV": -5.09, "lower_mark_eV": -6.6, "upper_mark_eV": -2.0}}, "states_at_the_fermi_level_per_eV_per_atom": 0.42, "mean_states_per_eV_per_atom_in_ranges_from_the_fermi_level": {"−1.5 to 0 eV": 1.0, "−0.3 to 0 eV": 0.69, "0 to 0.3 eV": 0.39, "0 to 1.5 eV": 0.37}, "shares_at_the_fermi_level_percent": {"Ru 4d": 71, "Tb 5d": 12, "P 3p": 10, "the rest": 7}, "states_at_the_fermi_level_per_eV_per_atom_of_its_element": {"Tb 5d": 0.36, "Ru 4d": 0.57, "P 3p": 0.12}}, "structure": {"cell": {"a": 12.452, "c": 3.966}, "sites": [["Tb", "2c", "1/3", "2/3", 0], ["Tb", "3g", 0.1838, 0, 0.5], ["Ru", "1a", 0, 0, 0], ["Ru", "3f", 0.5548, 0, 0], ["Ru", "3g", 0.7169, 0, 0.5], ["Ru", "6j", 0.185, 0.8076, 0], ["Ru", "6k", 0.1254, 0.4922, 0.5], ["P", "3f", 0.3735, 0, 0], ["P", "3f", 0.8147, 0, 0], ["P", "6k", 0.1716, 0.6946, 0.5]], "relaxed_in": "r²SCAN", "starting_structure": "a calculated one from the Materials Project"}, "ground_state": {"method": "r²SCAN", "program": "our DFT code", "energy_above_hull_meV_per_atom": 0, "magnetic_order_without_4f_moments": "none"}, "notes_on_the_results": {"notes": ["Part of Tb 5d lies far down, among the s bands, which pull its lower mark down to −8.6 eV, so that isn't given as a value.", "Within 1.5 eV of the Fermi level the density of states, per eV and atom and averaged over about 0.1 eV, is highest (1.32) at the lower end of that range. Within 1.5 eV of the Fermi level it is lowest (0.21) at +0.75 eV."]}, "run_times": {"this_property": ["Our DFT code, r²SCAN single point with density of states (36 atoms, 144 k-points, 612-point k-mesh for the density of states): 4.9 min on 16 vCPUs (Intel Xeon)."]}}